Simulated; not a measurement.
{"material": "amorphous Si₀.₆Ba₀.₄O₁.₆ on GaN", "family": "amorphous insulators on GaN and silicon carbide", "design": {"channel": "GaN", "host": "Si", "guest": "Ba", "share": 0.4, "nitrogen": 0}, "what": "one cell of amorphous Si₀.₆Ba₀.₄O₁.₆", "formula": "Ba16O64Si24", "method": "Quenched from the melt with the learned potential PET-MAD, which also gave the vibrations, and relaxed with its cell in r²SCAN (our DFT code). The gap with vibrations is from one snapshot, so its difference from the gap at rest is noisy. A gap is at Γ. It passes over one filled level for every 20 anions, and up to as many empty ones that are spread over fewer than ten atoms. The optical permittivity is from r²SCAN in VASP.", "check_against_measurements": {"summary": "Barriers for holes were compared with 18 photoemission values from three groups, mostly of simple oxides on GaN. A change of insulator within one group's values was 0.63 eV off, against 1.03 eV for predicting no change, but among the metal oxides alone it was hardly better than predicting no change. Barriers for electrons failed the same check (1.6 eV off, no better than no change), and oxynitrides, the interface's own dipole and the other properties are unchecked.", "properties": {"barrier for holes": {"bar": "missed, with an error in a change of 0.63 eV, where 0.5 was allowed and predicting no change gives 1.03", "least_change_taken_as_resolved": "0.65 eV"}}, "failed": {"barrier for electrons": "an error in a change of 1.63 eV, against a bar of 0.50 and 1.60 for predicting no change"}}, "known_limit": "Against 12 measured cases on GaN and SiC, ten of this method's conduction edges were within about 0.8 eV, as often high as low. MgO's was about 3 eV too low, and that of an oxide of Al and Ti 1.5 eV too high. So a change in the barrier for electrons between insulators was no better than predicting none.", "caveats": ["By our own rule, a cell is partly crystallised if its cations' strongest Bragg peak is over half a perfect crystal's. Glassy ones have 0.15 to 0.4 of it, and some lie between.", "The hybrid's gaps of these glasses can miss those of real films by about 2 eV either way. Silica's is 9.9 eV against a measured 8.9 (Afanas'ev and Stesmans, 2000), and MgO's barriers on GaN are 2.3 eV for holes and 0.1 for electrons, against a measured 1.2 and 2.8 (Supardan and colleagues, 2019)."], "quench_ps": 13.8, "partly_crystallised": false, "density_g_cm3": 3.579, "optical_permittivity_zz": 2.522, "gap_ev": {"r2scan": 4.557, "hse06": 5.518, "dielectric_dependent_pbe0": 7.611, "dielectric_dependent_pbe0_with_vibrations": 7.312}, "cations": {"Ba": {"anions_around": 6.0, "median_bond_angstrom": 2.77}, "Si": {"anions_around": 4.0, "median_bond_angstrom": 1.631}}, "largest_force_left_ev_angstrom": 0.037, "structure_from_learned_potential": {"lattice_angstrom": [[12.232, 0.0, 0.0], [0.0, 12.232, 0.0], [0.0, 0.0, 12.232]], "sites_fractional": [["O", 0.7423, 0.7236, 0.2057], ["Ba", 0.5747, 0.4736, 0.4796], ["Si", 0.3616, 0.233, 0.5592], ["Ba", 0.1687, 0.3591, 0.3134], ["O", 0.6858, 0.2207, 0.0652], ["O", 0.1438, 0.5408, 0.9606], ["O", 0.8865, 0.8831, 0.1973], ["Ba", 0.9452, 0.8801, 0.6904], ["Ba", 0.0272, 0.7441, 0.97], ["Si", 0.2958, 0.5746, 0.5308], ["O", 0.2178, 0.6441, 0.616], ["O", 0.9541, 0.3711, 0.7381], ["Ba", 0.1769, 0.7534, 0.3719], ["Si", 0.2196, 0.9352, 0.7909], ["O", 0.0553, 0.2434, 0.1442], ["O", 0.3638, 0.6579, 0.4573], ["O", 0.9623, 0.4109, 0.3273], ["O", 0.5338, 0.0723, 0.0053], ["Si", 0.1483, 0.1151, 0.6189], ["O", 0.7732, 0.4656, 0.9829], ["Si", 0.5774, 0.1568, 0.0962], ["Ba", 0.7353, 0.3815, 0.7948], ["O", 0.7235, 0.5147, 0.6347], ["O", 0.6617, 0.1085, 0.5861], ["O", 0.7892, 0.0048, 0.7328], ["Si", 0.0188, 0.1408, 0.2172], ["O", 0.4632, 0.4274, 0.8007], ["Si", 0.5409, 0.0508, 0.5585], ["O", 0.0128, 0.7093, 0.4906], ["Ba", 0.4751, 0.7796, 0.7321], ["O", 0.3275, 0.2461, 0.9626], ["O", 0.8612, 0.5637, 0.444], ["Si", 0.6896, 0.6047, 0.2336], ["O", 0.8378, 0.2049, 0.6674], ["O", 0.3824, 0.5093, 0.6159], ["O", 0.492, 0.9082, 0.2301], ["O", 0.032, 0.932, 0.3493], ["Ba", 0.1249, 0.3061, 0.9555], ["O", 0.1106, 0.9073, 0.8567], ["O", 0.058, 0.1967, 0.6676], ["O", 0.4469, 0.1395, 0.6028], ["Si", 0.8458, 0.4598, 0.3588], ["Si", 0.8861, 0.6921, 0.4704], ["O", 0.3993, 0.2908, 0.4506], ["Si", 0.7927, 0.8257, 0.2692], ["O", 0.0877, 0.034, 0.5302], ["Ba", 0.8471, 0.3326, 0.1287], ["O", 0.7236, 0.6858, 0.7673], ["O", 0.7923, 0.5187, 0.2476], ["Ba", 0.7402, 0.158, 0.3857], ["O", 0.0876, 0.8055, 0.1793], ["O", 0.5847, 0.5497, 0.9158], ["Si", 0.9501, 0.2395, 0.7393], ["O", 0.2521, 0.4658, 0.7882], ["O", 0.1037, 0.1344, 0.329], ["O", 0.338, 0.9363, 0.8491], ["O", 0.6052, 0.0909, 0.2151], ["O", 0.208, 0.0516, 0.7188], ["O", 0.4738, 0.3924, 0.0172], ["Ba", 0.5278, 0.8004, 0.4237], ["O", 0.6094, 0.6125, 0.335], ["O", 0.8386, 0.7794, 0.3841], ["O", 0.6233, 0.8361, 0.8766], ["O", 0.5378, 0.0437, 0.4287], ["O", 0.3692, 0.564, 0.9417], ["Si", 0.472, 0.4825, 0.9242], ["Si", 0.7351, 0.7658, 0.8743], ["Si", 0.614, 0.9552, 0.209], ["Si", 0.3589, 0.4278, 0.718], ["O", 0.2101, 0.497, 0.4706], ["O", 0.0435, 0.023, 0.1547], ["Ba", 0.4777, 0.8637, 0.0184], ["Si", 0.6894, 0.5625, 0.0017], ["O", 0.3459, 0.3054, 0.6728], ["Ba", 0.0245, 0.5139, 0.6081], ["O", 0.2518, 0.6815, 0.8251], ["Ba", 0.4423, 0.1323, 0.8276], ["O", 0.8201, 0.7112, 0.5856], ["O", 0.2222, 0.8409, 0.6893], ["O", 0.0527, 0.6952, 0.742], ["Ba", 0.7712, 0.0329, 0.9476], ["Si", 0.178, 0.7183, 0.7182], ["O", 0.2397, 0.9674, 0.3847], ["Si", 0.0164, 0.9074, 0.2158], ["O", 0.9484, 0.1941, 0.862], ["O", 0.7546, 0.3727, 0.3979], ["O", 0.6994, 0.9148, 0.3085], ["O", 0.8496, 0.8306, 0.8778], ["O", 0.5199, 0.937, 0.6177], ["O", 0.7435, 0.6801, 0.9774], ["Si", 0.2463, 0.5621, 0.8869], ["O", 0.468, 0.2258, 0.1379], ["O", 0.292, 0.3515, 0.1487], ["O", 0.6613, 0.1738, 0.7921], ["Si", 0.7366, 0.1184, 0.6994], ["Si", 0.1217, 0.0194, 0.3995], ["Ba", 0.3877, 0.1009, 0.3049], ["O", 0.6669, 0.9163, 0.098], ["O", 0.6304, 0.5662, 0.1209], ["O", 0.894, 0.1489, 0.2534], ["Si", 0.7137, 0.645, 0.6416], ["O", 0.6002, 0.6833, 0.5867], ["O", 0.2393, 0.1786, 0.5445], ["Si", 0.3822, 0.3049, 0.0677]]}, "structure_after_r2scan": {"lattice_angstrom": [[11.669, -0.216, -0.028], [-0.216, 12.332, 0.077], [-0.028, 0.077, 12.564]], "sites_fractional": [["O", 0.7125, 0.7322, 0.2106], ["Ba", 0.5772, 0.4734, 0.4858], ["Si", 0.3629, 0.231, 0.5629], ["Ba", 0.1713, 0.3618, 0.32], ["O", 0.6809, 0.2199, 0.0468], ["O", 0.1522, 0.5463, 0.9594], ["O", 0.8935, 0.8618, 0.1902], ["Ba", 0.9367, 0.8819, 0.7011], ["Ba", 0.0291, 0.7413, 0.9691], ["Si", 0.2945, 0.5698, 0.5382], ["O", 0.2094, 0.6354, 0.6171], ["O", 0.9726, 0.3639, 0.7479], ["Ba", 0.1943, 0.7601, 0.3656], ["Si", 0.2227, 0.9287, 0.777], ["O", 0.0444, 0.2484, 0.1516], ["O", 0.3666, 0.6553, 0.4664], ["O", 0.9664, 0.428, 0.3389], ["O", 0.5108, 0.0713, 0.0101], ["Si", 0.1417, 0.1091, 0.6116], ["O", 0.8005, 0.4622, 0.9966], ["Si", 0.5688, 0.1576, 0.0904], ["Ba", 0.7441, 0.3738, 0.8127], ["O", 0.7579, 0.5223, 0.662], ["O", 0.6556, 0.1053, 0.592], ["O", 0.781, 0.0101, 0.7409], ["Si", 0.0136, 0.1407, 0.2196], ["O", 0.4714, 0.421, 0.8021], ["Si", 0.5318, 0.0454, 0.5557], ["O", 0.0195, 0.6995, 0.4626], ["Ba", 0.4807, 0.7756, 0.7294], ["O", 0.3147, 0.2556, 0.9664], ["O", 0.836, 0.5673, 0.4466], ["Si", 0.6796, 0.6035, 0.2296], ["O", 0.8301, 0.2126, 0.6737], ["O", 0.3865, 0.5107, 0.6244], ["O", 0.4873, 0.9115, 0.2344], ["O", 0.0317, 0.9291, 0.3404], ["Ba", 0.1094, 0.3219, 0.9633], ["O", 0.1132, 0.9011, 0.8488], ["O", 0.0493, 0.1807, 0.6683], ["O", 0.4347, 0.1269, 0.6054], ["Si", 0.8416, 0.4708, 0.3571], ["Si", 0.8845, 0.6934, 0.4623], ["O", 0.4153, 0.2914, 0.4622], ["Si", 0.7879, 0.8269, 0.2661], ["O", 0.0746, 0.0337, 0.5216], ["Ba", 0.8276, 0.3293, 0.153], ["O", 0.7397, 0.7146, 0.7612], ["O", 0.7976, 0.5352, 0.2474], ["Ba", 0.7386, 0.1589, 0.3999], ["O", 0.1121, 0.8211, 0.1712], ["O", 0.6111, 0.5356, 0.9105], ["Si", 0.9518, 0.2345, 0.7434], ["O", 0.2537, 0.4618, 0.7914], ["O", 0.106, 0.1324, 0.3261], ["O", 0.3474, 0.9334, 0.8321], ["O", 0.6039, 0.0984, 0.2089], ["O", 0.2069, 0.0416, 0.7033], ["O", 0.474, 0.3993, 0.0168], ["Ba", 0.5432, 0.793, 0.4229], ["O", 0.5904, 0.593, 0.3237], ["O", 0.8243, 0.7783, 0.382], ["O", 0.6146, 0.8133, 0.8938], ["O", 0.5379, 0.0534, 0.4289], ["O", 0.3869, 0.5718, 0.9251], ["Si", 0.4839, 0.4811, 0.9192], ["Si", 0.7405, 0.7674, 0.8814], ["Si", 0.6128, 0.9634, 0.2065], ["Si", 0.3619, 0.424, 0.7205], ["O", 0.2118, 0.4828, 0.4822], ["O", 0.0388, 0.0282, 0.1538], ["Ba", 0.4623, 0.8669, 0.0219], ["Si", 0.7117, 0.5563, 0.0026], ["O", 0.3491, 0.303, 0.6736], ["Ba", 0.0049, 0.5104, 0.6069], ["O", 0.2547, 0.6798, 0.8151], ["Ba", 0.4275, 0.1395, 0.8325], ["O", 0.8348, 0.7172, 0.5812], ["O", 0.2186, 0.8343, 0.681], ["O", 0.0409, 0.6898, 0.7403], ["Ba", 0.7813, 0.0409, 0.9501], ["Si", 0.1719, 0.7122, 0.7133], ["O", 0.2436, 0.972, 0.3929], ["Si", 0.0248, 0.908, 0.2096], ["O", 0.9423, 0.1875, 0.8625], ["O", 0.7467, 0.3753, 0.3829], ["O", 0.7071, 0.9271, 0.3009], ["O", 0.8521, 0.8469, 0.8909], ["O", 0.5152, 0.9238, 0.5978], ["O", 0.7728, 0.6716, 0.969], ["Si", 0.254, 0.5634, 0.8795], ["O", 0.4638, 0.2318, 0.1345], ["O", 0.2883, 0.3603, 0.1495], ["O", 0.6476, 0.1745, 0.7929], ["Si", 0.7266, 0.1206, 0.705], ["Si", 0.1189, 0.0186, 0.3976], ["Ba", 0.387, 0.1077, 0.3031], ["O", 0.6644, 0.9272, 0.0971], ["O", 0.6381, 0.5638, 0.1117], ["O", 0.8848, 0.1421, 0.2603], ["Si", 0.7311, 0.6483, 0.6493], ["O", 0.6108, 0.6691, 0.5901], ["O", 0.231, 0.1849, 0.5413], ["Si", 0.376, 0.3122, 0.0682]]}, "run_times": ["r²SCAN and HSE06 on the channel's crystal in our DFT code (4 atoms): 11 s on 16 vCPUs (Intel Xeon).", "melt, quench and vibrations of the glass with PET-MAD, 6 runs (104 atoms): 977 to 2,021 s each on 4 vCPUs (AMD EPYC, Intel Xeon).", "r²SCAN relaxation of the glass in our DFT code, 6 runs (104 atoms): 149 to 1,485 s each on 16 vCPUs (AMD EPYC, Intel Xeon).", "levels of the glass in our DFT code, once with HSE06 and twice with dielectric-dependent PBE0, 6 runs (104 atoms): 160 to 282 s each on 16 vCPUs (AMD EPYC).", "melt and quench of the insulator on the channel with PET-MAD, 10 runs (289 atoms): 1,149 to 2,038 s each on 16 vCPUs (AMD EPYC).", "r²SCAN relaxation of the stack in our DFT code, 10 runs (379 atoms): 399 to 602 s each on 16 vCPUs (AMD EPYC)."]}